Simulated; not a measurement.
{"formula": "KNaFeSi4O10", "space_group": "P-1", "property": "magnetic ordering temperature, exchange couplings and magnons", "method": {"name": "r²SCAN+U (U = 2.5 eV on Fe) fit to collinear orders' energies, with a classical Monte Carlo", "program": "The DFT code and UppASD 6.0.2", "known_error": "On oxides and fluorides with a U it was mostly too low, and came within a quarter of the measured ordering temperature for 7 of 9 in our first test but only 1 of 11 in a second, where it gave 0.1 to 2 times the measured one, and it was far too high for a ferromagnetic iodide."}, "notes": ["These values belong to the calculated collinear order, which may well not be the real one, and another order would have others.", "The couplings are from the energies of collinear orders, with the relaxed crystal held. 17 runs were made, in cells of up to 68 atoms. The k-meshes have 12 to 24 points.", "The model leaves out anisotropy, which can hold a collinear order against a small gain.", "The Curie–Weiss temperature is much rougher than an ordering temperature, and can have the wrong sign where couplings compete.", "A coupling's neighbours are the number of such pairs that an atom of its first site has, on average.", "With the same couplings, quantum spins S would have mean-field and Curie–Weiss temperatures (S + 1)/S times as large as these classical ones.", "With a U the couplings and magnons may still be too strong. Classical spins order too low, which can hide that in the temperature.", "The remaining notes are on the crystal's structure and ground state.", "In our tests on oxides, the gap in r²SCAN with a U missed measured ones by 0.5 eV on average, and was about as often too wide as too narrow.", "r²SCAN+U can choose the wrong magnetic order, or give one to a crystal that really has none."], "caution": "Some of these results are doubtful; see the notes after them.", "structure": {"cell": {"a": 6.99, "b": 8.118, "c": 9.952, "alpha": 104.68, "beta": 101.24, "gamma": 114.37}, "sites": [["K", "2i", 0.1742, 0.3067, 0.0096], ["Na", "2i", 0.2485, 0.7823, 0.4093], ["Fe", "2i", 0.2503, 0.1992, 0.5918], ["Si", "2i", 0.1024, 0.8674, 0.7283], ["Si", "2i", 0.2537, 0.5847, 0.7849], ["Si", "2i", 0.3275, 0.1278, 0.2709], ["Si", "2i", 0.424, 0.8051, 0.1316], ["O", "2i", 0.0853, 0.908, 0.5797], ["O", "2i", 0.0865, 0.6561, 0.7115], ["O", "2i", 0.0946, 0.1296, 0.2079], ["O", "2i", 0.147, 0.355, 0.7173], ["O", "2i", 0.2789, 0.9175, 0.1592], ["O", "2i", 0.2925, 0.648, 0.9618], ["O", "2i", 0.3323, 0.0372, 0.8639], ["O", "2i", 0.3941, 0.1458, 0.4377], ["O", "2i", 0.4371, 0.6981, 0.2427], ["O", "2i", 0.4934, 0.6991, 0.7651]], "relaxed_in": "r²SCAN+U (U = 2.5 eV on Fe)", "starting_structure": "a measured one from the Crystallography Open Database"}, "values": {"curie_temperature_K": null, "mean_field_temperature_K": null, "curie_weiss_temperature_K": 7.9, "model_keeps_the_order": false, "magnon_bandwidth_meV": null, "mean_spins_with_what_they_induce_μB": {"Fe": 4.0}, "chief_couplings": [{"pair": "Fe–Fe", "distance_Å": 3.35, "neighbours": 1, "J_meV": 2.11}, {"pair": "Fe–Fe", "distance_Å": 6.99, "neighbours": 2, "J_meV": -0.04}]}, "ground_state": {"method": "r²SCAN+U", "program": "dft", "energy_above_hull_meV_per_atom": 0, "magnetic_order": "ferromagnetic", "kind_of_order_is_decided_in_this_method": false}, "notes_on_the_results": {"notes": ["They are fitted to E = −Σ J e·e over pairs of unit vectors, so a positive J favours parallel spins. There are 6 couplings, out to 7.5 Å, which take in those of longer bonds. Of the couplings, 4 are too small to tell from none, and taken as none. The fit misses the energies by 0.01 meV per spin, where those energies span 2.2 meV per spin. One of the orders lies 0.08 meV per spin below the calculated order.", "All of one atom's couplings add up to: Fe +2.04 meV.", "Cooled in UppASD, the model ends in a spiral or canted state, 0.08 meV per spin below this order. That gain is 7.1% of the cooled state's energy. In that state the Fe–Fe pairs at 6.99 Å that are parallel in this order have a mean cosine of −1.00.", "In a classical Monte Carlo (UppASD) it is disordered even at a twenty-fifth of the 8.5 K of mean field, so no ordering temperature or magnons are given. Its couplings of over a twentieth of the strongest join the spins only into small groups.", "The remaining notes are on the crystal's structure and ground state.", "The lowest calculated mixture of competing phases rests on the fitted energy of Fe, with which that metal's compounds are usually off by 0.1 eV for each of its atoms, and seldom by over 0.3. Alloys and other metal-rich compounds of Fe are left out in r²SCAN+U, and one of them might lower the mixture.", "The magnetic order is undecided, since the lowest states are too close to rank with confidence."]}, "run_times": {"this_property": ["r²SCAN+U single point, 17 runs (spin-polarised): from 14 s (34 atoms, 24 k-points) to 49 s (68 atoms, 12 k-points) on 16 vCPUs (AMD EPYC), summing to 8.3 min.", "UppASD, classical Heisenberg Monte Carlo temperature scan with the model's ground state (2 spins and 3 couplings per cell, supercells of some thousands of spins): 12 s on 16 vCPUs (AMD EPYC).", "Together these used 2.3 vCPU-hours."]}}